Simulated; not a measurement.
{"formula": "Ba2CaCr2O6", "space_group": "I4/mmm", "property": "relaxed structure and formation energy", "method": {"name": "r²SCAN+U (U = 1 eV on Cr)", "program": "dft", "known_error": "On oxides and halides with a U in our tests, it missed measured formation enthalpies by 0.03 eV per atom and volumes by 1% on average. Its competing phases and elements may have used any of our builds. Put on one zero, their energies agreed within 0.13 meV per atom in nine of ten, but about one magnetic run in fifty ended in another state."}, "notes": ["A learned potential took the relaxation's first steps, and DFT finished it. No distortion of lower symmetry was looked for, except any that an order of spins or orbitals brings, so the crystal may be unstable against one.", "The hull is built from a list of measured and predicted phases of these elements, in the same method. Most of those were relaxed by a learned potential and then loosely by DFT, which in a few left the potential's cell as it was.", "The energies of the metals with a U, and of O₂, F₂ and Cl₂, each have a shift that is fitted to measured formation enthalpies.", "A label such as O1 counts that element's sites, in the structure's order.", "The formation energy is relative to bcc Ba, fcc Ca, Cr's fitted energy and O₂'s fitted energy.", "Our list of phases has no other structure of this formula, so none was compared.", "In our tests on oxides, the gap in r²SCAN with a U missed measured ones by 0.5 eV on average, and was about as often too wide as too narrow.", "r²SCAN+U can choose the wrong magnetic order, or give one to a crystal that really has none."], "structure": {"cell": {"a": 3.926, "c": 20.15}, "sites": [["Ba", "4e", 0, 0, 0.1776], ["Ca", "2a", 0, 0, 0], ["Cr", "4e", 0, 0, 0.4081], ["O", "4e", 0, 0, 0.3141], ["O", "8g", 0, 0.5, 0.0758]], "relaxed_in": "r²SCAN+U (U = 1 eV on Cr)", "before_relaxation": {"source": "a calculated one from the Open Quantum Materials Database", "space_group": "I4/mmm", "cell": {"a": 3.949, "c": 20.14}, "sites": [["Ba", "4e", 0, 0, 0.1781], ["Ca", "2a", 0, 0, 0], ["Cr", "4e", 0, 0, 0.4084], ["O", "4e", 0, 0, 0.3123], ["O", "8g", 0, 0.5, 0.0751]]}}, "values": {"formation_energy_eV_per_atom": -2.742, "energy_above_hull_meV_per_atom": 39, "band_gap_eV": 0.86, "gap_is_direct": true, "least_direct_gap_eV": 0.86, "density_g_per_cm3": 5.5, "volume_Å3_per_atom": 14.12, "magnetic_order": "antiferromagnetic", "kind_of_order_is_decided_in_this_method": true, "net_moment_μB_per_formula_unit": 0.0, "dimensions_of_bonding": 3, "is_polar": false, "nearest_neighbours_Å": {"Cr–O": 1.9, "Ca–O": 2.49, "Ba–O": 2.75}, "neighbours": {"Ba": "9 O (1 at 2.75, 4 at 2.78 and 4 at 2.84 Å)", "Ca": "8 O at 2.49 Å [CaO₈ cube]", "Cr": "5 O (1 at 1.90 and 4 at 1.99 Å) [CrO₅ square pyramid]", "O1": "1 Cr at 1.90 Å and 5 Ba (1 at 2.75 and 4 at 2.78 Å)", "O2": "2 Cr at 1.99 Å (161° apart), 2 Ca at 2.49 Å and 2 Ba at 2.84 Å"}, "shortest_distances_of_other_pairs_Å": {"Ba–Cr": 3.27, "Ca–Cr": 3.34, "Ba–Ca": 3.58, "Cr–Cr": 3.7, "Ba–Ba": 3.93, "Ca–Ca": 3.93}, "lowest_mixture_of_other_formulas": [{"formula": "Ba3Cr2O6", "space_group": "R-3c", "share_of_atoms": 0.5, "formation_energy_eV_per_atom": -2.703, "structure_is_by_analogy": true}, {"formula": "BaCr2O4", "space_group": "Pmmn", "share_of_atoms": 0.318, "formation_energy_eV_per_atom": -2.611, "structure_is_from": "the Materials Project"}, {"formula": "CaO", "space_group": "Fm-3m", "share_of_atoms": 0.182, "formation_energy_eV_per_atom": -3.293, "structure_is_from": "the Materials Project"}], "energy_above_that_mixture_meV_per_atom": 39}, "notes_on_the_results": {"notes": ["Through its 9 O, Ba shares faces with 4 Ba, 1 Ca and 4 Cr, edges with 4 Ba, and corners with 4 Ba, 4 Ca and 1 Cr. Through its 8 O, Ca shares faces with 2 Ba, edges with 4 Ca and 8 Cr, and corners with 8 Ba. Through its 5 O, Cr shares faces with 4 Ba, edges with 4 Ca, and corners with 1 Ba and 4 Cr (Cr–O–Cr 161°).", "Occupations of the d shells' natural orbitals, out of 1 for each spin, with U = 1 eV on Cr: Cr, majority 0.99, 0.97 × 2, 0.33, 0.32 and minority 0.24, 0.21, 0.12 × 2, 0.11.", "The band gap is direct, at the zone-boundary point k = (0.5, 0.5, 0). Here k is in the reciprocal axes of the conventional cell."]}, "run_times": {"relaxation_and_ground_state": ["The learned potential PET-OMat, first guess at the structure, which DFT may not use (11 atoms): 8 s on 4 vCPUs (AMD EPYC).", "r²SCAN+U single point, 12 runs (spin-polarised): from 10 s (11 atoms, 64 k-points) to 30 s (11 atoms, 8×8×8 k-mesh, light settings) on 4 vCPUs (AMD EPYC), summing to 3.9 min.", "r²SCAN+U single point, 3 runs (spin-polarised, light settings): from 13 s (22 atoms, 100 k-points) to 55 s (44 atoms, 128 k-points) on 16 vCPUs (AMD EPYC), summing to 81 s.", "r²SCAN+U search for the lowest filling of the orbitals (11 atoms, 25 k-points, spin-polarised, light settings): 17 s on 4 vCPUs (AMD EPYC).", "r²SCAN+U relaxation, 2 runs (spin-polarised, 6 steps): 13 s (11 atoms, 128 k-points) and 18 s (22 atoms, 32 k-points) on 16 vCPUs (AMD EPYC).", "r²SCAN+U single point (11 atoms, 128 k-points, light settings): 10 s on 4 vCPUs (AMD EPYC).", "r²SCAN+U relaxation (22 atoms, 72 k-points, spin-polarised, 2 steps): 14 s on 16 vCPUs (AMD EPYC).", "r²SCAN+U single point (11 atoms, 256 k-points, spin-polarised): 22 s on 4 vCPUs (AMD EPYC).", "r²SCAN+U single point (22 atoms, 128 k-points, spin-polarised): 70 s on 16 vCPUs (AMD EPYC).", "r²SCAN+U single point with band energies (11 atoms, 256 k-points, bands at 87 k-points, spin-polarised): 19 s on 16 vCPUs (AMD EPYC).", "r²SCAN+U single point with band energies (11 atoms, 256 k-points, bands at 4 k-points, spin-polarised): 18 s on 4 vCPUs (AMD EPYC).", "Together these used 78 vCPU-minutes."]}}